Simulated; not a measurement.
{"formula": "K2Li2IrO4", "space_group": "C2/m", "property": "magnetic ground state among collinear orders", "method": {"name": "r²SCAN", "program": "The DFT code, and the DFT code for spin–orbit coupling, in r²SCAN's locally collinear form", "known_error": "On insulators without a U in our tests, it told rightly whether a magnet has a net moment or is an antiferromagnet in 124 of 135, missed measured ordered moments by 0.4 μB on average, and gave an order to 9 of 22 that really have none. Its competing phases and elements may have used any of our builds. Put on one zero, their energies agreed within 0.13 meV per atom in nine of ten, but about one magnetic run in fifty ended in another state."}, "notes": ["The moments are spins alone, and a site's is that within a sphere whose radius is about 0.4 of its atom's shortest bond. That holds only a third to three quarters of a 4d or 5d ion's spin.", "A label such as O1 counts that element's sites, in the structure's order.", "The values with spin–orbit coupling rest on a further run, with no atom moved and the spins started along c. All the others leave it out.", "The ground state's two gaps alone don't show whether spin–orbit coupling has inverted the bands.", "The magnetic orders were compared without spin–orbit coupling, which is strong on Ir, and can change which is lowest."], "caution": "Some of these results are doubtful; see the notes after them.", "structure": {"cell": {"a": 11.671, "b": 3.277, "c": 5.947, "beta": 108.42}, "sites": [["K", "4i", 0.1358, 0, 0.5544], ["Li", "4i", 0.3211, 0, 0.003], ["Ir", "2a", 0, 0, 0], ["O", "4i", 0.1849, 0, 0.1433], ["O", "4i", 0.4855, 0, 0.2012]], "relaxed_in": "r²SCAN", "starting_structure": "a calculated one from the Alexandria database"}, "values": {"magnetic_order": "ferromagnetic", "kind_of_order_is_decided_in_this_method": false, "net_moment_μB_per_formula_unit": 1.0, "magnetisation_T": 0.11, "site_moments_μB": {"Ir": 0.48, "O1": 0.07, "O2": 0.08}, "with_spin_orbit": {"sizes_of_spin_moments_μB": {"Ir": 0.33}, "net_spin_moment_μB_per_formula_unit": 0.69}, "without_it_on_the_same_k_points": {"sizes_of_spin_moments_μB": {"Ir": 0.48}, "net_spin_moment_μB_per_formula_unit": 1.0}, "list_of_orders_from_another_structure_or_filling": [{"order": "spins opposed in none of the Ir–Ir pairs at 3.28 Å, all at 5.94 Å and none at 6.06 Å", "energy_meV_per_magnetic_atom": -0.4}, {"order": "spins opposed in none of the Ir–Ir pairs at 3.28 Å, half at 5.94 Å and none at 6.06 Å", "energy_meV_per_magnetic_atom": -0.2}, {"order": "parallel spins", "energy_meV_per_magnetic_atom": 0}, {"order": "spins opposed in none of the Ir–Ir pairs at 3.28 Å, all at 5.94 Å and all at 6.06 Å", "energy_meV_per_magnetic_atom": 7.0}, {"order": "spins opposed in all of the Ir–Ir pairs at 3.28 Å, all at 5.94 Å and half at 6.06 Å (0.4 μB on Ir)", "energy_meV_per_magnetic_atom": 30}]}, "ground_state": {"method": "r²SCAN", "program": "The DFT code, and the DFT code for spin–orbit coupling, in r²SCAN's locally collinear form", "energy_above_hull_meV_per_atom": 44}, "notes_on_the_results": {"notes": ["By their coarse meshes of k-points, the list's energies can be several meV off.", "The runs in the list of orders had another structure, spin state or filling of the orbitals than the ground state, so their energies don't measure the coupling of its spins.", "The magnetic order is undecided, since an order that lay near or below parallel spins in rougher runs has no final run on this structure. The values are for the lowest that has one.", "This is the lowest state found from ten collinear starts. The list's distances and energies, per Ir, are from rougher runs with fewer k-points, on the structure to which parallel spins first relaxed. With the two compared states relaxed and with the full k-points, the best other state (spins opposed in half of the pairs at 3.28 Å, all at 5.94 Å and 1/4 at 6.06 Å) lies 4.6 meV per Ir higher. The list leaves out further states, from +7.2 up.", "Parallel spins gain 12.8 meV per Ir by a distortion that changes the crystal's symmetry, to which an opposed order led.", "A distortion to a lower symmetry strains the crystal by up to 0.9% and shifts atoms by up to 0.02 Å, which is averaged out in the structure that is given. Before that averaging, Ir has 6 O (2 at 2.04, 2 at 2.05 and 2 at 2.10 Å).", "Another order, which lay 0.4 meV per Ir below parallel spins in the rougher runs, has no final run on this state's structure. So their lead may be smaller.", "Without a U, the gap in r²SCAN of a compound with moments on an open d shell can be several times too narrow.", "The two runs' gaps are 0.33 eV with the coupling and 0.21 eV without it. The gap with the coupling is given as it stands, so its difference from the ground state's own gap includes the change of PAW data. The spins' common axis was held where it started, and another may be lower in energy.", "With spin–orbit coupling, Ir's spin density can point many ways within each atom, and r²SCAN has no unique form for that. The run with it takes the locally collinear form, which follows the spin's direction at each point. The gap and Ir's spin can depend strongly on that choice, and on the code. The projected form, which is the DFT code's default and takes only the spin along one axis, tends to give narrower gaps, and the multicollinear form wider ones. None is known to be the most accurate.", "The integral of the spin density's size, whatever its direction, is 0.98 μB per formula unit with the coupling and 1.06 without it."]}}